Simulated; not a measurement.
{"formula": "Na2PbMnBr8", "space_group": "P2/m", "property": "magnetic ground state among collinear orders", "method": {"name": "r²SCAN+U+rVV10 (U = 1.7 eV on Mn)", "program": "dft", "known_error": "On oxides and halides with a U in our tests, it told rightly whether a magnet has a net moment or is an antiferromagnet in 158 of 184, missed measured ordered moments by 0.3 μB on average, and gave an order to 10 of 11 that really have none. Its competing phases and elements may have used any of our builds. Put on one zero, their energies agreed within 0.13 meV per atom in nine of ten, but about one magnetic run in fifty ended in another state."}, "notes": ["The moments are spins alone, and a site's is that within a sphere whose radius is about 0.4 of its atom's shortest bond.", "A label such as Br1 counts that element's sites, in the structure's order.", "The values with spin–orbit coupling rest on a further run, with no atom moved and the spins started along c. All the others leave it out.", "The polarisation is averaged over about 0.1 eV.", "Moments that are too large can reverse the polarisation's sign, as they do in iron."], "caution": "Some of these results are doubtful; see the notes after them.", "values": {"magnetic_order": "ferromagnetic", "kind_of_order_is_decided_in_this_method": false, "net_moment_μB_per_formula_unit": 3.29, "magnetisation_T": 0.11, "site_moments_μB": {"Pb": -0.1, "Mn": 4.01, "Br1": -0.13, "Br2": -0.09, "Br3": -0.07}, "spin_polarisation_at_fermi_level_percent": 11, "with_spin_orbit": {"sizes_of_spin_moments_μB": {"Mn": 4.02, "Br": 0.1}, "net_spin_moment_μB_per_formula_unit": 3.19}, "without_it_on_the_same_k_points": {"sizes_of_spin_moments_μB": {"Mn": 4.01, "Br": 0.1}, "net_spin_moment_μB_per_formula_unit": 3.15}, "list_of_orders": [{"order": "parallel spins", "energy_meV_per_magnetic_atom": 0}, {"order": "spins opposed in none of the Mn–Mn pairs at 6.48 Å, all at 7.09 Å and none at 8.15 Å", "energy_meV_per_magnetic_atom": 0.8}, {"order": "spins opposed in none of the Mn–Mn pairs at 6.48 Å, none at 7.09 Å and half at 8.15 Å", "energy_meV_per_magnetic_atom": 7.1}, {"order": "spins opposed in all of the Mn–Mn pairs at 6.48 Å, none at 7.09 Å and none at 8.15 Å", "energy_meV_per_magnetic_atom": 11.3}]}, "structure": {"cell": {"a": 6.48, "b": 8.152, "c": 7.092, "beta": 108.88}, "sites": [["Na", "2i", 0, 0.2539, 0], ["Pb", "1c", 0, 0, 0.5], ["Mn", "1f", 0, 0.5, 0.5], ["Br", "2m", 0.2613, 0, 0.2504], ["Br", "2n", 0.2324, 0.5, 0.2874], ["Br", "4o", 0.2568, 0.272, 0.7297]], "relaxed_in": "r²SCAN+U+rVV10 (U = 1.7 eV on Mn)", "starting_structure": "a calculated one from the Alexandria database"}, "ground_state": {"method": "r²SCAN+U+rVV10", "program": "dft", "energy_above_hull_meV_per_atom": 87}, "notes_on_the_results": {"notes": ["By their coarse meshes of k-points, the list's energies can be several meV off.", "The magnetic order is undecided, since the lowest states are too close to rank with confidence. One of them has opposed spins and no net moment, and the values are for another.", "This is the lowest state found from 13 collinear starts. The list's distances and energies, per Mn, are from rougher runs with fewer k-points, on the structure relaxed from parallel spins. With the full k-points, and relaxed only where that promised a gain, the best other state lies 0.8 meV per Mn higher. The list leaves out further states, from +12.7 up.", "The electrons with a U may settle in several states, and this is the lowest that a search found in this cell.", "It isn't a half-metal: the minority spin has a gap of 2.99 eV, but the Fermi level lies 0.10 eV below it.", "The crystal comes out as a metal with its U, which suits insulators: a U favours moments, and an order of charges or orbitals that would open a gap can be missed."]}}